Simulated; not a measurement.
{"formula": "Zr3Ru4Ga", "space_group": "P4/mmm", "property": "optical response and colour of a metal", "method": {"name": "r²SCAN", "program": "dft", "known_error": "In our tests on 21 metals, its reflectance near 633 nm missed the measured one by 4 percentage points in the median, but by 19 to 28 in copper, TiN and AuAl₂, and in an earlier test by 38 in VN."}, "notes": ["The spectrum is that of independent particles, without local fields or spin–orbit coupling. The free electrons' damping isn't calculated, but taken as 0.1 eV. The transitions between bands are smeared by 0.1 eV, and their lifetimes, which would smooth peaks and dips, are left out.", "A reflectance is a flat surface's at normal incidence, and the colour is that of its mirror reflection in daylight. They and ε are means over polarisations. The film is free-standing and has that mean ε, and the sunlight is AM1.5G. The sphere is far smaller than the wavelength, and a value for a range is a mean over photon energy.", "The lowest plasmon is taken as the first energy at which ε₁ rises through zero with an ε₂ under 2, or under 5 if that zero is sharp. The strongest peak of energy loss can lie far higher. Over 8 eV ε₁ often grazes zero, so the plasmon can be many eV wide, and another zero could have counted. Its energy hasn't been tested against measurement."], "structure": {"cell": {"a": 3.226, "c": 12.593}, "sites": [["Zr", "1a", 0, 0, 0], ["Zr", "2g", 0, 0, 0.2632], ["Ru", "2h", 0.5, 0.5, 0.1287], ["Ru", "2h", 0.5, 0.5, 0.3866], ["Ga", "1b", 0, 0, 0.5]], "relaxed_in": "r²SCAN", "starting_structure": "a calculated one from the Alexandria database"}, "values": {"unscreened_plasma_energy_of_free_electrons_eV": 4.38, "least_unscreened_plasma_energy_over_polarisations_eV": 3.47, "polarisation_of_plasmon_and_onset": "across c", "lowest_plasmon_eV": 12.25, "interband_onset_eV": null, "reflectance_percent": {"450 nm": 51, "550 nm": 51, "633 nm": 51, "650 nm": 51}, "permittivity_at_633_nm": {"ε1": 11, "ε2": 22}, "interband_ε2": {"0.5 eV": 27, "0.75 eV": 13, "1 eV": 17, "1.25 eV": 23, "1.5 eV": 25, "2 eV": 22, "3 eV": 23, "5 eV": 15}, "colour_CIELAB": {"L*": 76, "a*": 0, "b*": -1, "C*": 1}, "sunlight_absorbed_by_an_opaque_piece_percent": 47, "daylight_through_a_10_nm_film_percent": 19, "width_of_hyperbolic_range_eV": 0.0, "absorption_of_a_small_sphere_in_water_um2_per_um3": {"400 to 700 nm": 8.8, "700 to 1350 nm": 4.3}, "mean_interband_ε2_from_800_to_2500_nm": 20}, "ground_state": {"method": "r²SCAN", "program": "dft", "energy_above_hull_meV_per_atom": 27, "magnetic_order": "none"}, "notes_on_the_results": {"notes": ["The free electrons' plasma energy is 4.38 eV (4.8 across c and 3.5 along c). The plasmon is given for light polarised across c, where the crystal conducts best. That polarisation's ε₁ first rises through zero at 0.92 eV, but with an ε₂ of 13 that is too damped to count as a plasmon. The lowest zero that is sharp, or has little loss, is the plasmon at 12.25 eV.", "Up to 8 eV, the mean ε₂ of the transitions between bands has a local peak of 25 at 1.5 eV. For light polarised across c, the ε₂ of the transitions between bands is already over 1 at 0.3 eV, the lowest energy that is looked at, so no onset is given. A clear window, in which it stays under 1 just above the plasmon, is looked for only where the plasmon lies under 5 eV.", "Between 0.5 and 5 eV, a small sphere of it in water absorbs with its most prominent peak at 0.88 eV, where its cross-section for each volume is 5.4 μm² per μm³ and ε is −3.2 + 13i for the polarisation that absorbs most. By 5 eV that cross-section has risen further, to 35. The sphere's plasmon needs ε₁ near −3.5 and a small ε₂.", "From 0.66 eV to 0.91 eV, ε₁ is negative for one polarisation and positive for another, and that is the widest of several such stretches. But to count as hyperbolic it has to be larger in size than ε₂ in both, and no such range is 0.05 eV wide. Within that stretch it comes nearest at 0.81 eV, where ε is −11 + 14i across c and 17 + 22i along c.", "The remaining notes are on the crystal's structure and ground state.", "The crystal lies 27 meV per atom above another structure of this formula, one built by analogy with a form of Zr₃Ru₄In, in space group R-3m."]}, "run_times": {"this_property": ["r²SCAN single point with independent-particle optics (8 atoms, 484 k-points, 242-point k-mesh for the optics, 133 bands, k·p interpolation between the k-points): 88 s on 4 vCPUs (AMD EPYC)."]}}